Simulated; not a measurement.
{"material": "amorphous SiO₂/largely crystalline HfO₂ with an oxide layer of 75% Sr and 25% V", "family": "dipole layers between amorphous silica and largely crystalline hafnia", "design": {"dopant": "V", "codopant": "Sr", "share": 75}, "added_cations_1e14_per_cm2": {"Sr": 5.44, "V": 1.81}, "method": "Learned potentials made this structure. NEP89 quenched the two films, and PET-MAD relaxed them, and then, with every mass set to 25 u, melted the middle of the stack at 5000 K, held it at 3200 K for 4.5 ps, cooled it to 1400 K in 9 ps and then to 100 K, and relaxed it. r²SCAN at 500 eV (PAW, Γ point, dipole correction) then relaxed it for up to 12 steps, towards 0.12 eV/Å. Atoms tagged 0 stayed where the potentials put them, and those tagged 2 moved as one body. The undoped stacks' and crystalline oxides' values were calculated beforehand in the DFT code, with the same PAW files. A threshold shift is the vacuum step of a blank, which is the same stack with a layer of HfO₂, less this stack's.", "check_against_measurements": "This method missed its check: for six elements, differences between mean shifts were 0.32 V off, where 0.25 was allowed and predicting no change gives 0.44. That supports a large change's direction, and not its size. The other quantities are unchecked. Measured with Sr alone, in other stacks: the most negative of five caps of unknown dose (Kirsch et al., Applied Physics Letters, 2008), whose shifts were 0.25 to 0.6 V in size (Sivasubramani et al., VLSI Symposium 2007). No measured shift was compared for V.", "limits": "There is no silicon channel, gate metal or fixed charge, and the layer was put at the interface by hand. The potentials have no explicit long-range electrostatics. PET-MAD's energies favour large dipoles more than r²SCAN's do, so it probably exaggerates differences between layers. The slab's free faces can set its gap. The melt's height is fixed by an assumed volume for each oxide, which the added thickness mostly repeats.", "note": "This is one small glass. Its step scatters from glass to glass by 0.6 to 1.2 V, depending on the layer, so only the mean of many is a prediction. A state's shares are as the DFT code divides it among the atoms, and another division would give other shares.", "zero_of_the_shifts": "The blank only adds HfO₂ to HfO₂, which should shift nothing, yet its vacuum step lies 0.26 ± 0.05 V from that of the stack with no layer, for an unknown cause. So the zero of these shifts is unsure by about that much, and those from the blank were mostly more negative than the measured ones.", "threshold_shift_of_all_cells_V": {"mean": -0.966, "standard_error": 0.083, "cells": 128, "mean_from_the_stack_with_no_layer": -0.702}, "r2SCAN": {"vacuum_step_hafnia_less_silica_eV": 0.452, "slab_gap_eV": 2.039, "highest_filled_state_shares": {"O": 0.94, "Si": 0.0, "Hf": 0.05, "V": 0.0, "Sr": 0.0}, "lowest_empty_state_shares": {"O": 0.29, "Si": 0.01, "Hf": 0.02, "V": 0.68, "Sr": 0.01}, "threshold_shift_V": -2.357, "largest_force_left_eV_per_angstrom": 0.078, "dopants": {"Sr": {"effective_coordination_number": 5.79, "oxygen_bond_angstrom": 2.541, "share_of_its_oxygens_on_Si": 0.45, "share_of_its_oxygens_on_Hf": 0.62}, "V": {"effective_coordination_number": 3.88, "oxygen_bond_angstrom": 1.731, "share_of_its_oxygens_on_Si": 0.11, "share_of_its_oxygens_on_Hf": 0.67}}, "Si_O_Si_bridges": 43, "oxygens_on_one_Si": 10, "O_O_bonds": 0}, "structure_from_the_learned_potentials": {"cell_angstrom": [10.5, 10.5, 29.0], "elements": "O O O O O Si O Si O O O O Si O Si O Si O Si O O O O Si O Si Si Si O Si O O O Si O Si Si O Si Si O O Si O O Si O Si O O O O O O O Si Si O O O O Si O O O O O O Si O O Si O Hf O O O O Hf Hf O O Hf O O Hf O O Hf O Hf O O O O O Hf O Hf O O O O O O O Hf O O O Hf Hf Hf O O Hf O Hf Hf O O O Hf Hf Hf O O O O O O Hf Hf Hf O O Hf O O O O O O Hf O O O V O O O Sr O Sr O O Sr Sr Sr O O V Sr", "tags": "0001011101010110011000000001011011100000001011011100110001011111101111011222212112112211212122221211222212212112211212122211112221121112111112121111111111111111111", "positions_angstrom": [[1.98, 3.914, 7.885], [7.871, 2.614, 8.003], [5.545, 5.747, 6.507], [5.101, 8.057, 10.37], [4.013, 0.08, 5.927], [1.289, 1.067, 12.197], [3.266, 4.052, 10.554], [1.317, 6.08, 13.884], [9.98, 6.447, 5.125], [7.09, 2.429, 12.346], [4.756, 4.007, 8.275], [5.334, 0.389, 11.812], [0.583, 4.335, 8.615], [7.067, 9.65, 9.776], [4.136, 7.483, 11.544], [0.914, 9.46, 8.864], [7.845, 2.907, 6.388], [0.604, 2.152, 13.108], [1.943, 0.147, 9.442], [8.814, 4.104, 5.867], [8.344, 1.584, 5.552], [6.611, 7.559, 8.184], [1.002, 4.284, 5.471], [5.262, 9.753, 6.543], [1.362, 9.98, 6.351], [8.335, 0.04, 6.075], [10.143, 5.045, 5.966], [6.559, 0.964, 12.692], [5.351, 8.254, 5.92], [5.766, 5.38, 13.38], [1.087, 10.04, 12.794], [2.798, 0.661, 8.178], [0.236, 7.034, 13.178], [8.278, 10.158, 10.724], [2.953, 1.388, 12.215], [9.176, 7.733, 5.764], [5.084, 4.227, 6.705], [10.095, 8.07, 7.06], [2.203, 3.553, 6.297], [0.196, 9.522, 7.416], [6.27, 3.27, 6.137], [4.989, 9.603, 8.13], [3.989, 0.822, 11.089], [9.394, 0.018, 7.33], [8.722, 1.095, 10.068], [4.583, 3.5, 9.791], [2.123, 1.965, 5.992], [2.273, 5.214, 10.989], [7.772, 10.456, 12.306], [5.857, 4.011, 10.598], [6.756, 10.362, 6.414], [8.835, 9.25, 5.146], [2.925, 6.681, 10.684], [4.895, 6.334, 12.365], [10.26, 2.956, 8.787], [2.582, 0.539, 6.579], [6.294, 7.138, 6.637], [3.166, 10.102, 10.362], [7.734, 7.048, 5.956], [5.184, 3.934, 13.696], [8.391, 3.675, 10.467], [7.16, 3.828, 11.528], [7.213, 5.088, 12.553], [1.959, 5.154, 12.584], [1.067, 1.008, 10.519], [10.331, 5.324, 7.568], [4.406, 1.899, 9.955], [0.941, 5.12, 10.021], [8.786, 2.543, 9.352], [2.288, 6.691, 17.242], [3.7, 4.014, 5.889], [5.928, 8.704, 9.147], [2.432, 9.408, 17.77], [1.88, 7.352, 22.347], [5.378, 0.669, 23.875], [0.13, 0.982, 22.048], [5.377, 3.476, 23.813], [3.909, 4.301, 17.945], [8.881, 2.102, 22.342], [6.13, 0.923, 18.805], [0.745, 8.925, 15.474], [1.878, 0.669, 23.87], [3.631, 3.184, 19.641], [1.976, 2.768, 16.295], [5.382, 8.729, 23.821], [5.381, 7.353, 22.351], [5.867, 6.233, 14.776], [2.382, 7.528, 19.98], [3.631, 10.018, 23.446], [2.042, 4.776, 19.342], [0.132, 10.02, 23.444], [5.104, 4.771, 20.017], [3.63, 0.984, 22.055], [8.881, 5.917, 23.872], [5.376, 5.916, 23.874], [7.134, 8.761, 21.87], [2.287, 0.91, 17.101], [0.13, 6.236, 22.053], [2.392, 9.243, 14.226], [5.184, 7.34, 20.27], [1.879, 5.916, 23.868], [3.63, 6.236, 22.052], [1.876, 3.476, 23.807], [7.13, 6.237, 22.059], [3.706, 1.601, 18.318], [3.624, 3.506, 21.857], [0.128, 4.765, 23.437], [4.431, 8.872, 15.074], [0.13, 8.756, 21.866], [8.985, 4.776, 19.666], [0.222, 3.665, 19.761], [3.626, 4.766, 23.439], [5.379, 2.102, 22.346], [5.774, 0.185, 16.859], [7.266, 5.586, 18.217], [7.131, 10.019, 23.451], [7.204, 9.048, 15.282], [1.879, 2.101, 22.339], [10.061, 0.262, 19.274], [1.883, 8.727, 23.816], [8.879, 3.478, 23.811], [0.125, 3.507, 21.854], [4.148, 6.845, 15.778], [3.88, 6.271, 19.223], [0.849, 8.16, 17.323], [9.372, 2.112, 20.097], [7.128, 3.51, 21.86], [7.13, 0.987, 22.061], [8.882, 8.728, 23.824], [8.446, 4.412, 16.222], [3.575, 4.985, 15.618], [7.128, 4.767, 23.444], [6.955, 4.074, 19.748], [3.081, 9.409, 19.844], [7.864, 0.049, 19.048], [8.885, 0.67, 23.872], [2.09, 4.656, 17.06], [1.823, 2.424, 20.248], [5.454, 2.235, 20.275], [10.018, 8.883, 18.569], [0.309, 1.015, 17.598], [3.639, 8.76, 21.865], [0.042, 4.106, 17.729], [8.881, 7.355, 22.352], [4.992, 9.935, 19.443], [2.754, 0.444, 15.183], [3.365, 8.557, 12.448], [5.839, 9.946, 15.363], [6.099, 0.82, 14.229], [9.732, 6.639, 17.195], [6.827, 2.836, 18.229], [2.961, 3.148, 14.047], [9.353, 9.057, 11.035], [10.179, 2.88, 15.452], [2.482, 7.123, 14.471], [4.888, 7.018, 17.603], [6.877, 8.179, 18.869], [9.273, 8.83, 13.78], [0.893, 8.089, 11.074], [0.95, 4.993, 15.013], [1.429, 10.403, 20.014], [8.938, 5.218, 17.623], [5.922, 4.142, 16.367]]}, "structure_after_r2SCAN": {"cell_angstrom": [10.5, 10.5, 29.0], "elements": "O O O O O Si O Si O O O O Si O Si O Si O Si O O O O Si O Si Si Si O Si O O O Si O Si Si O Si Si O O Si O O Si O Si O O O O O O O Si Si O O O O Si O O O O O O Si O O Si O Hf O O O O Hf Hf O O Hf O O Hf O O Hf O Hf O O O O O Hf O Hf O O O O O O O Hf O O O Hf Hf Hf O O Hf O Hf Hf O O O Hf Hf Hf O O O O O O Hf Hf Hf O O Hf O O O O O O Hf O O O V O O O Sr O Sr O O Sr Sr Sr O O V Sr", "tags": "0001011101010110011000000001011011100000001011011100110001011111101111011222212112112211212122221211222212212112211212122211112221121112111112121111111111111111111", "positions_angstrom": [[1.98, 3.914, 7.885], [7.871, 2.614, 8.003], [5.545, 5.747, 6.507], [5.136, 8.053, 10.34], [4.013, 0.08, 5.927], [1.342, 1.002, 12.156], [3.263, 3.922, 10.501], [1.379, 5.983, 13.801], [9.98, 6.447, 5.125], [7.113, 2.336, 12.232], [4.756, 4.007, 8.275], [5.377, 0.267, 11.775], [0.583, 4.335, 8.615], [7.102, 9.653, 9.72], [4.164, 7.404, 11.457], [0.914, 9.46, 8.864], [7.845, 2.907, 6.388], [0.676, 2.089, 13.071], [1.957, 0.124, 9.438], [8.814, 4.104, 5.867], [8.344, 1.584, 5.552], [6.611, 7.559, 8.184], [1.002, 4.284, 5.471], [5.262, 9.753, 6.543], [1.362, 9.98, 6.351], [8.335, 0.04, 6.075], [10.143, 5.045, 5.966], [6.622, 0.871, 12.616], [5.351, 8.254, 5.92], [5.836, 5.323, 13.267], [1.12, 9.967, 12.701], [2.798, 0.661, 8.178], [0.279, 6.909, 13.085], [8.344, 10.11, 10.654], [3.009, 1.301, 12.156], [9.176, 7.733, 5.764], [5.084, 4.227, 6.705], [10.095, 8.07, 7.06], [2.203, 3.553, 6.297], [0.196, 9.522, 7.416], [6.27, 3.27, 6.137], [4.989, 9.603, 8.13], [4.05, 0.738, 11.041], [9.394, 0.018, 7.33], [8.771, 1.056, 10.013], [4.619, 3.43, 9.771], [2.123, 1.965, 5.992], [2.334, 5.138, 10.924], [7.85, 10.38, 12.231], [5.888, 3.987, 10.548], [6.756, 10.362, 6.414], [8.835, 9.25, 5.146], [3.009, 6.577, 10.554], [4.969, 6.284, 12.26], [10.26, 2.956, 8.787], [2.582, 0.539, 6.579], [6.294, 7.138, 6.637], [3.194, 10.046, 10.308], [7.734, 7.048, 5.956], [5.255, 3.866, 13.509], [8.424, 3.648, 10.441], [7.181, 3.772, 11.485], [7.294, 5.045, 12.476], [2.054, 5.089, 12.509], [1.104, 1.011, 10.488], [10.331, 5.324, 7.568], [4.51, 1.822, 9.923], [0.96, 5.108, 10.007], [8.802, 2.516, 9.342], [2.422, 6.565, 17.065], [3.7, 4.014, 5.889], [5.948, 8.713, 9.134], [2.644, 9.255, 17.517], [2.07, 7.208, 22.092], [5.568, 0.525, 23.62], [0.32, 0.838, 21.793], [5.566, 3.332, 23.558], [4.068, 4.195, 17.748], [9.071, 1.958, 22.087], [6.389, 0.79, 18.612], [0.798, 8.843, 15.364], [2.068, 0.525, 23.615], [3.815, 3.038, 19.416], [2.106, 2.638, 16.173], [5.571, 8.585, 23.566], [5.571, 7.209, 22.096], [5.955, 6.157, 14.654], [2.554, 7.386, 19.74], [3.821, 9.874, 23.191], [2.191, 4.63, 19.13], [0.321, 9.876, 23.189], [5.293, 4.632, 19.804], [3.819, 0.84, 21.8], [9.07, 5.773, 23.617], [5.565, 5.772, 23.619], [7.324, 8.617, 21.614], [2.435, 0.787, 16.989], [0.319, 6.092, 21.798], [2.429, 9.161, 14.135], [5.349, 7.228, 20.025], [2.068, 5.772, 23.613], [3.819, 6.092, 21.797], [2.066, 3.332, 23.552], [7.319, 6.093, 21.804], [3.92, 1.471, 18.096], [3.813, 3.362, 21.602], [0.317, 4.621, 23.182], [4.518, 8.764, 14.888], [0.319, 8.612, 21.611], [9.145, 4.653, 19.426], [0.38, 3.525, 19.532], [3.816, 4.622, 23.184], [5.568, 1.958, 22.09], [5.94, -0.017, 16.715], [7.404, 5.471, 18.022], [7.321, 9.875, 23.196], [7.29, 8.877, 15.094], [2.068, 1.957, 22.084], [10.292, 0.108, 19.204], [2.073, 8.583, 23.561], [9.068, 3.334, 23.556], [0.314, 3.363, 21.599], [4.214, 6.754, 15.64], [4.055, 6.116, 19.026], [1.006, 8.041, 17.205], [9.52, 1.981, 19.89], [7.318, 3.366, 21.604], [7.32, 0.843, 21.806], [9.071, 8.584, 23.569], [8.584, 4.334, 16.008], [3.69, 4.885, 15.439], [7.318, 4.623, 23.188], [7.131, 3.93, 19.526], [3.35, 9.238, 19.613], [8.1, -0.099, 18.857], [9.074, 0.526, 23.617], [2.21, 4.536, 16.894], [1.989, 2.283, 19.982], [5.662, 2.113, 20.025], [10.219, 8.74, 18.485], [0.466, 0.896, 17.513], [3.828, 8.616, 21.61], [0.171, 4.012, 17.516], [9.071, 7.211, 22.097], [5.246, 9.816, 19.238], [2.859, 0.345, 15.046], [3.336, 8.449, 12.328], [5.938, 9.792, 15.212], [6.22, 0.738, 14.165], [9.856, 6.56, 17.02], [7.037, 2.698, 17.982], [3.044, 3.059, 13.948], [9.41, 8.986, 10.887], [10.277, 2.71, 15.388], [2.524, 7.038, 14.368], [5.028, 6.905, 17.415], [7.09, 8.042, 18.681], [9.342, 8.68, 13.736], [0.931, 7.97, 11.008], [1.052, 4.868, 14.906], [1.731, 10.269, 19.781], [9.079, 5.12, 17.422], [6.068, 4.066, 16.198]]}, "run_times": ["melt and quench of 2 cells with the learned potential PET-MAD, 64 runs (163 atoms): 2,560 to 5,248 s each on 4 vCPUs (AMD EPYC, Intel Xeon).", "r²SCAN relaxation, 128 runs (163 atoms): 107 to 1,574 s each on 16 vCPUs (AMD EPYC, Intel Xeon).", "HSE06 single point, 4 runs (163 atoms): 439 to 1,027 s each on 16 vCPUs (AMD EPYC, Intel Xeon)."]}